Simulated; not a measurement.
{"material": "amorphous InGaZnO₄", "defect": "Ga in place of Zn", "method": "These results are calculated by density functional theory, in the hybrid HSE06 unless a key names another functional. The film is modelled by 6 periodic cells, with no surface, which were chosen from 8 for a low energy and a wide gap. First the learned potential PET-MAD-S 1.6 quenched them from the melt at about 60 K/ps, with springs to keep hot anions from pairing. r²SCAN then aged each by keeping whichever of over 100 local disturbances lowered it, and r²SCAN+rVV10 relaxed it to zero stress. Plain r²SCAN then relaxed its atoms once more. Each site is a random Zn atom of a cell. The film only relaxes about the defect, and isn't melted or annealed with it, so an impurity that was there during growth may be bonded otherwise. Our plane-wave PAW DFT code relaxed each charge at fixed volume and spin, first in r²SCAN (500 eV) from distorted starts and from the neighbouring charges' structures, and then in HSE06 (450 eV) from the best of those, at the k-point (¼, ¼, ¼), with Γ too for the band edges. Spin–orbit coupling and zero-point motion are left out. Charged cells have Kumagai and Oba's correction, and vertical levels that of Gake et al., both in our own code, with the film's dielectric constants from perturbation theory in r²SCAN, at Γ in one to three of its cells.", "known_error": "In our tests, mostly on vacancies, H and main-group guests in oxides and nitrides, a site's thermodynamic level in HSE06 moved by 0.05 eV in VASP at the same structures (root mean square), by 0.2 in a cell four times as large, and by 0.2 with 60% more starts, which moved a mean of six sites by 0.1. Most hardly moved, and a few by 1 eV or more. Those starts moved HSE06's vertical levels by 0.4 eV, and formation energies in both HSE06 and r²SCAN by 0.2, apart from two sites in Si₃N₄. Where we compared them, HSE06's gaps of such cells lay from about 1.5 eV under measured ones (SiO₂ and AlN) to about 1 over (Nb₂O₅), so whether a level near an edge is in a real film's gap isn't settled.", "check_against_measurements": "In HSE06, eleven vertical levels in amorphous oxides were 0.9 eV from measured absorption, photoemission and detrapping energies (root mean square), which misses our bar of 0.6, though an absorption also has the attraction that these leave out. The error in a change was 1.2 eV, against 2.1 for predicting none. HSE06's thermodynamic levels in two silicate glasses failed against redox potentials in melts: under 80% of pairs were in order, and changes were worse than predicting none. A melt compensates each charge and these cells don't, and the errors follow the defect's charge, by about 1 eV for each unit.", "definitions": "A level is the Fermi level at which two relaxed charges are equal in energy, whatever barrier lies between them. A vertical level keeps the atoms of its first charge, and has no attraction between electron and hole. Each method's edges are its own highest filled and lowest empty levels of the same cell with nothing added. They can be tail states, and they and the film's own traps can lie on the miscoordinated atoms that a fast quench leaves. U is the level at which a charge gains an electron less that at which it loses one. It is given only at sites where every carrier is on or beside the defect, and the spin on the Ga changes in both steps with no bond between anions made or broken, so its mean needn't be the difference of the mean levels. A carrier counts as spread if under about half of it lies in a sphere of 15 atoms' volume. So small a cell can't hold a shallow, hydrogen-like state. A state with no unpaired electron is spin-restricted. Each method has its own state of each charge, which is the lowest that it found, except that one with a spread carrier has to be 0.7 eV lower to count, and one with a carrier trapped elsewhere 0.5 eV. Charges that weren't tried can be lower, as the film itself can trap further carriers. A bond is any contact within 0.45 Å of the covalent radii's sum that no third atom bridges at over 80°. Formation energies have the Fermi level at the method's own valence edge, and exchange atoms with α-Ga and hcp Zn. They leave out what the glass itself gained, where undoing the defect shows a gain. If the Ga held all the change, its formal valence would be the charge plus 2. An atom's spin or share is that in its Voronoi cell.", "charges_tried": ["+1", "0", "−1"], "site": "4 of 6", "place_angstrom": [10.29, 6.86, 8.16], "bonds_of_the_Zn_that_was_there_in_r2scan": "O at 2.04, O at 2.05, O at 2.05, O at 2.14, O at 2.18 Å", "the_host_cells_atoms_by_number_of_bonds_in_r2scan": {"Ga": {"4": 9, "5": 5, "6": 1}, "In": {"5": 5, "6": 10}, "O": {"3": 24, "4": 36}, "Zn": {"4": 11, "5": 4}}, "structure_before_relaxing_made_from_the_r2scan_host": {"lattice_angstrom": [[10.903, -0.011, -0.027], [-0.012, 10.698, -0.102], [-0.027, -0.1, 10.955]], "positions_angstrom": {"Ga1": [5.69, 5.49, 4.15], "Ga2": [9.83, 1.01, 4.79], "Ga3": [9.52, 4.23, 11.1], "Ga4": [4.11, -0.54, 3.29], "Ga5": [3.78, 9.61, 0.17], "Ga6": [2.34, 6.7, 9.95], "Ga7": [9.78, 8.36, 5.24], "Ga8": [8.16, 7.44, -0.08], "Ga9": [10.02, 4.22, 5.88], "Ga10": [1.46, 1.82, 6.13], "Ga11": [1.55, 4.39, 7.52], "Ga12": [-0.01, 6.71, 0.47], "Ga13": [7.14, 2.9, 5.71], "Ga14": [5.01, 8.21, 5.47], "Ga15": [5.27, 1.11, 8.09], "In16": [8.59, 1.51, 8.51], "In17": [2.72, 9.09, 8.07], "In18": [6.26, 4.55, 12.26], "In19": [7.21, 10.22, 10.59], "In20": [3.75, 6.66, 1.92], "In21": [1.58, 0.93, 1.96], "In22": [7.14, 10.53, 5.3], "In23": [9.68, 1.56, 0.81], "In24": [7.26, 4.57, 8.95], "In25": [11.16, 9.44, 10.3], "In26": [0.88, 8.36, 2.6], "In27": [9.12, 5.59, 3.28], "In28": [4.13, 5.8, 7.1], "In29": [4.2, 4.17, -1.23], "In30": [3.87, 2.98, 3.33], "O31": [9.85, 7.59, 10.16], "O32": [3.21, 2.49, 10.66], "O33": [10.76, 5.06, 7.33], "O34": [8.02, 0.63, 1.49], "O35": [9.54, 3.87, 1.92], "O36": [7.96, 1.67, 4.49], "O37": [6.08, 3.6, 10.45], "O38": [9.01, 0.54, 6.68], "O39": [3.69, 0.23, 8.37], "O40": [5.23, 7.38, 3.78], "O41": [9.3, 10.7, 9.89], "O42": [10.69, 9.85, 1.39], "O43": [1.63, 2.57, 7.81], "O44": [3.7, 7.79, 6.78], "O45": [4.45, 4.93, 2.85], "O46": [3.91, 9.66, 4.97], "O47": [2.21, 10.51, 0.02], "O48": [7.72, 8.63, 1.25], "O49": [5.56, 3.63, 4.93], "O50": [2.52, 4.99, 6.0], "O51": [9.61, 8.48, 7.1], "O52": [2.04, 9.99, 3.12], "O53": [8.32, 4.37, 5.25], "O54": [5.74, 2.71, 2.07], "O55": [2.07, 6.73, 3.03], "O56": [0.3, 5.04, -0.19], "O57": [-0.04, 4.95, 4.36], "O58": [3.71, 8.11, 9.82], "O59": [3.05, 5.4, 11.16], "O60": [10.59, 1.43, 3.07], "O61": [8.25, 6.23, 7.98], "O62": [0.65, 8.06, 4.85], "O63": [8.11, 5.48, 10.88], "O64": [6.79, 0.59, 8.94], "O65": [1.24, 7.59, 8.7], "O66": [5.65, 6.68, 0.85], "O67": [0.68, 2.01, 0.3], "O68": [3.73, 1.06, 2.41], "O69": [1.96, 3.17, 2.44], "O70": [5.79, 6.15, 5.9], "O71": [6.55, 8.85, 6.33], "O72": [7.79, 3.18, 7.49], "O73": [5.41, 5.67, 8.77], "O74": [10.7, 2.55, 5.58], "O75": [2.7, 5.26, 8.66], "O76": [1.02, 10.36, 8.58], "O77": [4.71, 2.93, 8.02], "O78": [8.9, 2.84, 10.13], "O79": [7.13, 5.43, 2.98], "O80": [0.73, 0.15, 5.84], "O81": [7.06, 8.27, 9.62], "O82": [9.15, 9.87, 4.26], "O83": [2.93, 2.13, 5.09], "O84": [6.08, 10.27, 3.39], "O85": [8.66, 7.05, 4.75], "O86": [10.09, 7.01, 2.05], "O87": [5.94, 1.32, 6.31], "O88": [4.17, 8.82, 1.79], "O89": [1.47, 7.77, 0.44], "O90": [5.23, 10.69, 0.02], "Zn91": [7.69, 8.19, 7.76], "Zn92": [1.55, 6.1, 4.72], "Zn93": [0.2, 3.35, 3.21], "Zn94": [1.78, 3.77, 0.58], "Zn95": [10.51, 10.23, 7.29], "Zn96": [5.43, 7.18, 9.97], "Zn97": [4.33, 2.7, 6.2], "Zn98": [8.96, 9.74, 2.29], "Zn99": [1.98, 9.57, 5.04], "Zn100": [7.74, 6.07, 6.13], "Zn101": [6.83, 1.35, 2.84], "Zn102": [2.18, 1.23, 9.48], "Zn103": [4.72, 1.74, 0.7], "Zn104": [6.16, 8.3, 2.34], "Ga105": [10.29, 6.86, 8.16]}}, "gap_in_hse06_ev": 2.78, "gap_in_r2scan_ev": 1.63, "levels": [{"charges": "+1/0", "above_valence_edge_in_hse06_ev": null, "below_conduction_edge_in_hse06_ev": null, "notes_on_hse06": ["Here there is no value, as a carrier is spread over the cell at charge 0."]}, {"charges": "0/−1", "above_valence_edge_in_hse06_ev": null, "below_conduction_edge_in_hse06_ev": null, "notes_on_hse06": ["Here there is no value, as a carrier is spread over the cell at charge 0 and −1."]}], "gained_by_the_glass_itself_in_hse06_ev": 0.26, "gained_by_the_glass_itself_in_r2scan_ev": 0.11, "states_in_hse06": [{"charge": "+1", "unpaired_electrons": 0, "lowest_of_the_charges_tried_at_fermi_levels": "throughout the gap", "formation_energy_in_r2scan_ev": -2.58, "correction_included_in_hse06_ev": 0.08, "bonds_of_the_added_Ga": "O at 1.93, O at 1.93, O at 1.93, O at 1.98, O at 2.07 Å", "unpaired_electrons_tried_in_either_method": [0], "starts": {"HSE06": 1, "r²SCAN": 9}, "largest_force_ev_per_angstrom": 0.01, "relaxed_positions_of_atoms_that_moved_over_0.15_angstrom": {"Ga1": [5.76, 5.42, 4.27], "Ga3": [9.93, 5.04, 11.54], "Ga5": [3.74, 9.46, 0.12], "Ga6": [2.23, 6.73, 9.84], "Ga8": [8.46, 7.65, -0.16], "Ga12": [1.99, 5.21, 1.35], "In18": [5.89, 4.55, 12.33], "In20": [3.97, 6.87, 2.18], "In21": [1.3, 0.38, 2.1], "In23": [9.29, 2.08, 0.55], "In24": [7.55, 4.57, 9.14], "In25": [10.95, 9.84, 10.32], "In26": [0.76, 7.9, 2.3], "In27": [9.03, 5.49, 3.38], "In28": [4.23, 5.83, 7.24], "In29": [4.34, 4.01, -1.19], "In30": [3.64, 3.02, 3.26], "O31": [9.98, 7.92, 9.86], "O32": [3.12, 2.26, 10.46], "O34": [7.96, 0.83, 1.47], "O37": [6.24, 3.61, 10.55], "O39": [3.75, 0.09, 8.14], "O41": [9.14, 10.86, 9.87], "O42": [10.64, 9.54, 1.45], "O45": [4.36, 4.99, 3.14], "O47": [2.09, 10.17, 0.11], "O48": [7.85, 8.79, 1.19], "O50": [2.58, 5.06, 6.16], "O52": [2.05, 9.43, 2.99], "O54": [5.41, 2.64, 2.09], "O55": [2.07, 6.3, 2.95], "O56": [0.73, 4.75, -0.01], "O59": [3.68, 4.93, 11.55], "O60": [10.76, 1.35, 3.33], "O61": [8.43, 6.34, 7.98], "O62": [0.58, 7.86, 4.7], "O63": [8.4, 5.71, 10.77], "O65": [1.24, 7.44, 8.46], "O66": [5.75, 6.77, 0.98], "O67": [0.34, 1.42, 0.5], "O68": [3.36, 0.99, 2.5], "O69": [1.85, 3.5, 2.19], "O73": [5.54, 5.58, 8.83], "O74": [10.6, 2.5, 5.8], "O75": [2.76, 5.2, 8.88], "O77": [4.56, 2.79, 8.03], "O78": [9.08, 3.11, 9.8], "O79": [7.07, 5.15, 2.99], "O83": [2.85, 2.31, 5.05], "O86": [10.09, 6.52, 1.87], "O88": [4.34, 8.89, 1.77], "O89": [1.96, 7.09, 0.64], "O90": [5.11, 10.66, -0.08], "Zn94": [1.45, 2.91, 0.21], "Zn96": [5.53, 7.1, 10.05], "Zn98": [8.97, 10.03, 2.27], "Zn99": [1.9, 9.39, 4.9], "Zn101": [6.75, 1.48, 2.85], "Zn102": [2.4, 1.23, 8.96], "Zn103": [4.4, 1.54, 0.79], "Zn104": [6.33, 8.37, 2.3], "Ga105": [10.27, 7.02, 8.18]}}, {"charge": "0", "unpaired_electrons": 1, "carriers": "some spread over the cell", "bonds_of_the_added_Ga": "O at 1.93, O at 1.94, O at 1.94, O at 1.98, O at 2.07 Å", "atoms_with_most_spin": [{"atom": "In17", "spin": 0.04, "from_the_added_atom_angstrom": 3.9, "bonds": "O at 2.05, O at 2.06, O at 2.19, O at 2.21, O at 2.24 Å"}], "unpaired_electrons_tried_in_either_method": [1], "starts": {"HSE06": 2, "r²SCAN": 21}, "largest_force_ev_per_angstrom": 0.007, "relaxed_positions_of_atoms_that_moved_over_0.15_angstrom": {"Ga1": [5.77, 5.42, 4.27], "Ga3": [9.93, 5.05, 11.54], "Ga5": [3.74, 9.47, 0.11], "Ga6": [2.23, 6.74, 9.84], "Ga8": [8.45, 7.66, -0.15], "Ga12": [2.0, 5.22, 1.35], "In18": [5.9, 4.56, 12.32], "In20": [3.97, 6.88, 2.18], "In21": [1.3, 0.39, 2.1], "In23": [9.29, 2.09, 0.55], "In24": [7.55, 4.57, 9.14], "In25": [10.95, 9.85, 10.32], "In26": [0.76, 7.9, 2.31], "In27": [9.04, 5.5, 3.38], "In28": [4.24, 5.81, 7.23], "In29": [4.34, 4.01, -1.18], "In30": [3.64, 3.03, 3.26], "O31": [9.98, 7.92, 9.87], "O32": [3.12, 2.27, 10.47], "O34": [7.96, 0.83, 1.48], "O37": [6.25, 3.6, 10.55], "O39": [3.76, 0.1, 8.15], "O40": [5.38, 7.44, 3.78], "O41": [9.14, 10.88, 9.88], "O42": [10.65, 9.55, 1.46], "O45": [4.36, 5.0, 3.15], "O47": [2.1, 10.18, 0.12], "O48": [7.85, 8.8, 1.19], "O50": [2.58, 5.05, 6.16], "O52": [2.06, 9.44, 3.0], "O54": [5.41, 2.65, 2.09], "O55": [2.07, 6.31, 2.96], "O56": [0.74, 4.76, -0.01], "O59": [3.68, 4.93, 11.56], "O60": [10.76, 1.36, 3.33], "O61": [8.43, 6.35, 7.99], "O62": [0.58, 7.86, 4.69], "O63": [8.39, 5.72, 10.78], "O65": [1.24, 7.45, 8.45], "O66": [5.75, 6.78, 0.98], "O67": [0.34, 1.44, 0.5], "O68": [3.36, 1.0, 2.5], "O69": [1.85, 3.51, 2.19], "O73": [5.55, 5.59, 8.84], "O74": [10.6, 2.51, 5.8], "O75": [2.76, 5.21, 8.89], "O77": [4.57, 2.8, 8.03], "O78": [9.09, 3.13, 9.81], "O79": [7.08, 5.16, 2.99], "O83": [2.85, 2.3, 5.05], "O86": [10.1, 6.53, 1.87], "O88": [4.34, 8.9, 1.77], "O89": [1.97, 7.1, 0.64], "O90": [5.11, 10.67, -0.07], "Zn94": [1.45, 2.92, 0.2], "Zn98": [8.98, 10.04, 2.27], "Zn99": [1.91, 9.38, 4.92], "Zn101": [6.75, 1.49, 2.85], "Zn102": [2.39, 1.22, 8.97], "Zn103": [4.41, 1.55, 0.79], "Zn104": [6.33, 8.39, 2.31], "Ga105": [10.27, 7.01, 8.19]}}, {"charge": "−1", "unpaired_electrons": 0, "carriers": "some spread over the cell", "bonds_of_the_added_Ga": "O at 1.92, O at 1.94, O at 1.94, O at 1.98, O at 2.07 Å", "other_minima": [{"uncorrected_energy_over_this_in_hse06_ev": 0.52, "unpaired_electrons": 2}], "unpaired_electrons_tried_in_either_method": [0, 2], "starts": {"HSE06": 2, "r²SCAN": 47}, "largest_force_ev_per_angstrom": 0.015, "relaxed_positions_of_atoms_that_moved_over_0.15_angstrom": {"Ga1": [5.77, 5.42, 4.27], "Ga3": [9.92, 5.06, 11.53], "Ga5": [3.74, 9.48, 0.1], "Ga6": [2.22, 6.76, 9.83], "Ga8": [8.45, 7.66, -0.15], "Ga11": [1.6, 4.46, 7.65], "Ga12": [2.0, 5.24, 1.35], "In18": [5.9, 4.57, 12.32], "In20": [3.97, 6.89, 2.18], "In21": [1.3, 0.4, 2.11], "In23": [9.29, 2.1, 0.56], "In24": [7.55, 4.58, 9.14], "In25": [10.95, 9.85, 10.33], "In26": [0.76, 7.91, 2.32], "In27": [9.04, 5.51, 3.38], "In28": [4.26, 5.8, 7.23], "In29": [4.34, 4.02, -1.18], "In30": [3.64, 3.04, 3.26], "O31": [9.98, 7.93, 9.88], "O32": [3.12, 2.27, 10.47], "O34": [7.96, 0.84, 1.48], "O37": [6.25, 3.6, 10.55], "O39": [3.76, 0.11, 8.17], "O40": [5.38, 7.44, 3.78], "O41": [9.14, 10.89, 9.89], "O42": [10.65, 9.56, 1.46], "O45": [4.36, 5.01, 3.16], "O47": [2.1, 10.19, 0.13], "O48": [7.85, 8.81, 1.2], "O50": [2.58, 5.04, 6.16], "O52": [2.06, 9.46, 3.02], "O54": [5.41, 2.66, 2.1], "O55": [2.07, 6.32, 2.96], "O56": [0.74, 4.77, -0.01], "O59": [3.69, 4.94, 11.56], "O60": [10.75, 1.37, 3.33], "O61": [8.42, 6.35, 8.0], "O62": [0.58, 7.86, 4.69], "O63": [8.37, 5.72, 10.79], "O65": [1.23, 7.45, 8.45], "O66": [5.75, 6.79, 0.97], "O67": [0.34, 1.45, 0.51], "O68": [3.36, 1.01, 2.5], "O69": [1.85, 3.52, 2.19], "O73": [5.55, 5.59, 8.85], "O74": [10.6, 2.51, 5.81], "O75": [2.76, 5.21, 8.9], "O77": [4.58, 2.82, 8.02], "O78": [9.09, 3.15, 9.81], "O79": [7.08, 5.16, 2.98], "O83": [2.84, 2.29, 5.05], "O86": [10.1, 6.54, 1.86], "O88": [4.33, 8.91, 1.77], "O89": [1.97, 7.11, 0.64], "O90": [5.11, 10.68, -0.07], "Zn94": [1.45, 2.93, 0.2], "Zn98": [8.98, 10.05, 2.27], "Zn99": [1.91, 9.38, 4.95], "Zn101": [6.75, 1.5, 2.86], "Zn102": [2.39, 1.22, 8.99], "Zn103": [4.41, 1.57, 0.8], "Zn104": [6.33, 8.41, 2.31], "Ga105": [10.27, 7.02, 8.19]}}]}